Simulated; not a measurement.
{"formula": "SrLaI4", "space_group": "C2/c", "property": "Bader charges", "method": {"name": "r²SCAN+rVV10, with Bader's analysis of the density", "program": "our DFT code", "known_error": "In our tests on over 100 crystals, our DFT code's and VASP's mean charges of an element differed by 0.01 e in the median, and by about 0.3 e at most, in perchlorates, where our DFT code's match a calculation with all the electrons."}, "notes": ["A Bader charge is not an oxidation state: in a salt it's usually smaller, and in an alloy it also counts how the atoms share the space.", "Our own script averages the atoms' charges, and gives any maximum of the density on a bond between two like atoms of a non-metal or metalloid to those atoms.", "Electrons between the atoms, as in an electride, count as an atom's unless the density has a maximum there.", "The values leave out spin–orbit coupling."], "caution": "The crystal's structure or ground state is in some doubt; see the notes after the results.", "values": {"mean_charges_e": {"Sr": 1.56, "La": 1.4, "I": -0.74}, "mean_basin_volumes_Å3": {"Sr": 20.7, "La": 24.5, "I": 46.5}}, "structure": {"cell": {"a": 10.236, "b": 14.862, "c": 7.437, "beta": 124.59}, "sites": [["Sr", "4e", 0, 0.1357, 0.25], ["La", "4e", 0, 0.5001, 0.25], ["I", "8f", 0.1234, 0.321, 0.5925], ["I", "8f", 0.1936, 0.0626, 0.7631]], "relaxed_in": "r²SCAN+rVV10", "starting_structure": "a measured one from the Crystallography Open Database"}, "ground_state": {"method": "r²SCAN+rVV10", "program": "our DFT code", "energy_above_hull_meV_per_atom": 0, "magnetic_order": "none"}, "notes_on_the_results": {"notes": ["The remaining notes are on the crystal's structure and ground state.", "The ground state's bands, in r²SCAN+rVV10, touch or overlap only slightly, and that functional can close a real gap."]}, "run_times": {"this_property": ["Our DFT code, r²SCAN+rVV10 single point with Bader charges (12 atoms, 245 k-points): 45 s on 16 vCPUs (AMD EPYC)."]}}